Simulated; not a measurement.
{"formula": "BeSe", "space_group": "P6_3mc", "property": "electronic permittivity and Born charges", "method": {"name": "HSE06 perturbation theory, with the ions held, on the structure from r²SCAN", "program": "dft", "known_error": "In our tests of HSE06 on 19 crystals without moments, the electronic permittivity was typically 2% from the measured one, and at worst 35% too low."}, "notes": ["The indices and the reflectance, at normal incidence, hold well below the gap and above the vibrations, and the polarisability is by Clausius and Mossotti's relation. A single permittivity is a mean over directions, and the single index and the reflectance follow from the mean electronic permittivity. The principal indices are listed lowest first, and the birefringence is their spread.", "Tensors have x along a and y in the plane of a and b, and a Born tensor is that of the atom at its site's listed position, with a row for each direction of the field.", "The structure's stability wasn't tested in HSE06.", "The remaining notes are on the crystal's structure and ground state.", "The gap in r²SCAN is typically 20 to 30% too narrow, by our tests."], "values": {"electronic_permittivity": 5.55, "refractive_index": 2.36, "principal_refractive_indices": [2.347, 2.347, 2.374], "birefringence": 0.027, "reflectance_below_the_gap": 0.163, "electronic_polarisability_Å3_per_formula_unit": 4.96, "electronic_permittivity_tensor": [[5.51, 0, 0], [0, 5.51, 0], [0, 0, 5.64]], "born_charges_e": [{"site": "Be", "mean": 1.57, "tensor": [[1.54, 0, 0], [0, 1.54, 0], [0, 0, 1.64]]}, {"site": "Se", "mean": -1.57, "tensor": [[-1.54, 0, 0], [0, -1.54, 0], [0, 0, -1.64]]}]}, "measured": ["Measured on BeSe (F-43m): electronic permittivity 6.1."], "structure": {"cell": {"a": 3.64, "c": 6.004}, "sites": [["Be", "2b", "1/3", "2/3", 0], ["Se", "2b", "1/3", "2/3", 0.3738]], "relaxed_in": "r²SCAN", "starting_structure": "a calculated one from the Alexandria database"}, "ground_state": {"method": "r²SCAN", "program": "dft", "energy_above_hull_meV_per_atom": 7, "magnetic_order": "none"}, "notes_on_the_results": {"notes": ["The remaining notes are on the crystal's structure and ground state.", "The crystal lies 7 meV per atom above another structure of this formula, one from the Materials Project in space group F-43m."]}, "run_times": {"this_property": ["HSE06 single point (4 atoms, 48 k-points): 6 s on 16 vCPUs (AMD EPYC).", "HSE06 DFPT permittivity and Born charges with their ground state (4 atoms, 48 k-points, 600-point k-mesh for the field's response in a reduced basis, 32-point k-mesh for the exact exchange in that response): 2.5 min on 16 vCPUs (AMD EPYC).", "Together these used 42 vCPU-minutes."]}}